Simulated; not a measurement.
{"formula": "Nb4NiRu5", "space_group": "C2/m", "property": "Bader charges", "method": {"name": "r²SCAN, with Bader's analysis of the density", "program": "our DFT code", "known_error": "In our tests on over 100 crystals, our DFT code's and VASP's mean charges of an element differed by 0.01 e in the median, and by about 0.3 e at most, in perchlorates, where our DFT code's match a calculation with all the electrons."}, "notes": ["Sites are numbered by element in the order of the structure's list, and are given only where an element's atoms differ by 0.05 e or more.", "A Bader charge is not an oxidation state: in a salt it's usually smaller, and in an alloy it also counts how the atoms share the space.", "Our own script averages the atoms' charges, and gives any maximum of the density on a bond between two like atoms of a non-metal or metalloid to those atoms.", "Electrons between the atoms, as in an electride, count as an atom's unless the density has a maximum there."], "caution": "The crystal's structure or ground state is in some doubt; see the notes after the results.", "structure": {"cell": {"a": 14.32, "b": 4.223, "c": 5.335, "beta": 110.33}, "sites": [["Nb", "4i", 0.1958, 0, 0.1306], ["Nb", "4i", 0.418, 0, 0.6574], ["Ni", "2a", 0, 0, 0], ["Ru", "2c", 0, 0, 0.5], ["Ru", "4i", 0.203, 0, 0.62], ["Ru", "4i", 0.3846, 0, 0.1352]], "relaxed_in": "r²SCAN", "starting_structure": "a calculated one from the Alexandria database"}, "values": {"mean_charges_e": {"Nb": 1.24, "Ni": -0.49, "Ru": -0.9}, "charges_of_unlike_sites_e": {"Ru1": -0.55, "Ru2": -0.93, "Ru3": -1.03}, "mean_basin_volumes_Å3": {"Nb": 12.8, "Ni": 13.3, "Ru": 17.4}}, "ground_state": {"method": "r²SCAN", "program": "our DFT code", "energy_above_hull_meV_per_atom": 40, "magnetic_order": "antiferromagnetic"}, "notes_on_the_results": {"notes": ["The remaining notes are on the crystal's structure and ground state.", "DFT often gives a metal weak moments that the real one lacks, so this one's may not be real."]}, "run_times": {"this_property": ["Our DFT code, r²SCAN single point with Bader charges (20 atoms, 288 k-points, spin-polarised): 2.6 min on 16 vCPUs (AMD EPYC)."]}}